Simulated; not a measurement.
{"formula": "Rb2ZnF4", "space_group": "I4/mmm", "property": "refractive index and optical absorption", "method": {"name": "r²SCAN by independent particles, moved to HSE06's gap, without excitons, local fields, phonons or spin–orbit coupling", "program": "dft", "known_error": "In our tests on 54 crystals with direct gaps over 1.2 eV, it missed the refractive index measured below the gap by 3% on average, while Abbe numbers were about a quarter too high, and absorption near the edge was often only half the measured."}, "notes": ["The onsets rest on HSE06's gap, which is too narrow in such halides, and leave out excitons, which lower a real edge and so take back part of that error. In our tests on five, that gap lay from 1.5 eV under the measured edge of absorption to 0.3 above it.", "Coordinates of k are in the reciprocal axes of the conventional cell.", "The remaining notes are on the crystal's structure and ground state.", "The gap of a halide in r²SCAN is typically 25 to 35% too narrow, by our tests."], "structure": {"cell": {"a": 4.131, "c": 13.675}, "sites": [["Rb", "4e", 0, 0, 0.3538], ["Zn", "2a", 0, 0, 0], ["F", "4c", 0, 0.5, 0], ["F", "4e", 0, 0, 0.147]], "relaxed_in": "r²SCAN", "starting_structure": "a calculated one from the Materials Project"}, "values": {"refractive_index_at_long_wavelengths": 1.47, "electronic_permittivity": 2.17, "refractive_index_at_589_nm": 1.48, "birefringence_at_long_wavelengths": 0.001, "birefringence_at_589_nm": 0.001, "abbe_number": 96, "onset_of_direct_absorption_at_1_per_μm_eV": 7.97, "onset_above_band_gap_eV": 1.17, "onset_of_direct_absorption_at_10_per_μm_eV": 8.47, "direct_absorption_at_589_nm_per_μm": 0, "efficiency_of_an_ideal_solar_cell_0.5_μm_thick_by_direct_absorption_percent": 0.0}, "ground_state": {"method": "r²SCAN", "program": "dft", "energy_above_hull_meV_per_atom": 0, "magnetic_order": "none"}, "notes_on_the_results": {"notes": ["Every transition is moved up by 1.53 eV, which makes the least direct gap 7.95 eV, as in HSE06. The band gap in HSE06 is 6.80 eV, and without phonons nothing is absorbed between the two.", "The transition across r²SCAN's least direct gap, at a point near k = (0.05, 0.01, 0), is weak: its Kane energy 2|p|²/m is 0.30 eV, as a mean over polarisations (0.44 across c and 0.00 along c). The first transition at that point whose mean Kane energy is 1 eV or more lies 0.25 eV higher.", "Some polarisation reaches 1 per μm at 7.95 eV, and at 8.14 eV all of them do, a spread of 0.19 eV. By axis, it is first reached at 7.95 eV across c and 8.14 eV along c.", "Up to 15 eV, the mean ε₂, smoothed by 0.1 eV, has peaks of 0.98 at 10.0 eV, 1.3 at 11.7 eV and 1.4 at 13.7 eV."]}, "run_times": {"this_property": ["HSE06 single point with band energies (7 atoms, 75 k-points, bands at 4 k-points): 5 s on 16 vCPUs (AMD EPYC).", "r²SCAN single point with independent-particle optics (7 atoms, 147 k-points, 56 bands, k·p interpolation between the k-points): 24 s on 4 vCPUs (Intel Xeon).", "r²SCAN single point with independent-particle optics (7 atoms, 147 k-points, 1 k-point for the optics, 17 empty bands): 11 s on 4 vCPUs (Intel Xeon).", "Together these used 3.7 vCPU-minutes."]}}